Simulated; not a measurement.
{"formula": "C8H10Br3NO8Pb", "space_group": "P-1", "property": "Bader charges", "method": {"name": "r²SCAN+rVV10, with Bader's analysis of the density", "program": "our DFT code", "known_error": "In our tests on over 100 crystals, our DFT code's and VASP's mean charges of an element differed by 0.01 e in the median, and by about 0.3 e at most, in perchlorates, where our DFT code's match a calculation with all the electrons."}, "notes": ["Sites are numbered by element in the order of the structure's list, and are given only where an element's atoms differ by 0.05 e or more.", "A Bader charge is not an oxidation state: in a salt it's usually smaller, and in an alloy it also counts how the atoms share the space.", "Our own script averages the atoms' charges, and gives any maximum of the density on a bond between two like atoms of a non-metal or metalloid to those atoms.", "The values leave out spin–orbit coupling.", "The remaining notes are on the crystal's structure and ground state.", "The gap in r²SCAN+rVV10 is typically 20 to 30% too narrow, by our tests."], "structure": {"cell": {"a": 7.385, "b": 9.079, "c": 12.404, "alpha": 70.18, "beta": 73.21, "gamma": 67.13}, "sites": [["N", "2i", 0.2359, 0.0132, 0.0869], ["H", "2i", 0.0504, 0.3275, 0.2369], ["H", "2i", 0.1511, 0.6888, 0.7695], ["H", "2i", 0.166, 0.7051, 0.5962], ["H", "2i", 0.1475, -0.0072, 0.3282], ["H", "2i", 0.1362, 0.1061, 0.1219], ["H", "2i", 0.2655, 0.7907, 0.4725], ["H", "2i", 0.2764, 0.9004, 0.1431], ["H", "2i", 0.3114, 0.0559, 0.3276], ["H", "2i", 0.3056, 0.3856, 0.6746], ["H", "2i", 0.4839, 0.7563, 0.3098], ["Pb", "2i", 0.355, 0.4549, 0.4096], ["C", "2i", 0.0041, 0.6828, 0.2862], ["C", "2i", 0.1247, 0.1681, 0.7889], ["C", "2i", 0.1275, 0.1618, 0.9014], ["C", "2i", 0.237, 0.02, 0.976], ["C", "2i", 0.2402, 0.0315, 0.7455], ["C", "2i", 0.3536, 0.8855, 0.9265], ["C", "2i", 0.3567, 0.8893, 0.8134], ["C", "2i", 0.4884, 0.7485, 0.7597], ["O", "2i", 0.03, 0.745, 0.7354], ["O", "2i", 0.0638, 0.4317, 0.652], ["O", "2i", 0.1745, 0.6885, 0.2821], ["O", "2i", 0.27, 0.6828, 0.5279], ["O", "2i", 0.2806, 0.9525, 0.3458], ["O", "2i", 0.3401, 0.2484, 0.2941], ["O", "2i", 0.4177, 0.64, 0.7642], ["O", "2i", 0.4443, 0.3613, 0.6823], ["Br", "2i", 0.026, 0.6471, 0.0434], ["Br", "2i", 0.2426, 0.0445, 0.5884], ["Br", "2i", 0.489, 0.3066, 0.9803]], "relaxed_in": "r²SCAN+rVV10", "starting_structure": "a measured one from the Crystallography Open Database"}, "values": {"mean_charges_e": {"N": -1.27, "H": 0.59, "Pb": 1.49, "C": 0.5, "O": -1.25, "Br": -0.06}, "charges_of_unlike_sites_e": {"H1": 0.61, "H2": 0.63, "H3": 0.63, "H4": 0.6, "H5": 0.45, "H6": 0.63, "H7": 0.47, "H8": 0.64, "H9": 0.64, "H10": 0.63, "C1": 1.77, "C2": 0.04, "C3": -0.07, "C4": 0.61, "C5": -0.09, "C6": -0.05, "C7": 0.04, "C8": 1.75, "Br1": -0.06, "Br2": -0.08, "Br3": -0.02}, "mean_basin_volumes_Å3": {"N": 15.3, "H": 2.2, "Pb": 23.4, "C": 7.9, "O": 16.7, "Br": 32.3}}, "ground_state": {"method": "r²SCAN+rVV10", "program": "our DFT code", "energy_above_hull_meV_per_atom": 199, "magnetic_order": "none"}, "notes_on_the_results": {"notes": ["The remaining notes are on the crystal's structure and ground state.", "Its volume ends 6% smaller than in the measured structure from which it began. The calculation leaves out thermal and zero-point expansion."]}, "run_times": {"this_property": ["Our DFT code, r²SCAN+rVV10 single point with Bader charges (62 atoms, 60 k-points): 56 s on 16 vCPUs (AMD EPYC)."]}}